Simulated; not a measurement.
{"formula": "SrRh2Ga5", "space_group": "Immm", "property": "Bader charges", "method": {"name": "r²SCAN, with Bader's analysis of the density", "program": "our DFT code", "known_error": "In our tests on over 100 crystals, our DFT code's and VASP's mean charges of an element differed by 0.01 e in the median, and by about 0.3 e at most, in perchlorates, where our DFT code's match a calculation with all the electrons."}, "notes": ["Sites are numbered by element in the order of the structure's list, and are given only where an element's atoms differ by 0.05 e or more.", "A Bader charge is not an oxidation state: in a salt it's usually smaller, and in an alloy it also counts how the atoms share the space.", "Our own script averages the atoms' charges, and gives any maximum of the density on a bond between two like atoms of a non-metal or metalloid to those atoms.", "Electrons between the atoms, as in an electride, count as an atom's unless the density has a maximum there."], "structure": {"cell": {"a": 4.064, "b": 7.094, "c": 10.261}, "sites": [["Sr", "2a", 0, 0, 0], ["Rh", "4j", 0.5, 0, 0.2688], ["Ga", "2d", 0.5, 0, 0.5], ["Ga", "8l", 0, 0.1953, 0.3485]], "relaxed_in": "r²SCAN", "starting_structure": "a calculated one from the Alexandria database"}, "values": {"mean_charges_e": {"Sr": 1.38, "Rh": -1.09, "Ga": 0.16}, "charges_of_unlike_sites_e": {"Ga1": 0.21, "Ga2": 0.15}, "mean_basin_volumes_Å3": {"Sr": 19.0, "Rh": 21.4, "Ga": 17.2}}, "ground_state": {"method": "r²SCAN", "program": "our DFT code", "energy_above_hull_meV_per_atom": 36, "magnetic_order": "none"}, "run_times": {"this_property": ["Our DFT code, r²SCAN single point with Bader charges (8 atoms, 576 k-points): 34 s on 4 vCPUs (AMD EPYC)."]}}